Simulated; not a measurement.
{"formula": "Cs2Mn3S4", "space_group": "Ibam", "property": "lattice thermal conductivity", "of": {"temperature_K": 300}, "method": {"name": "the phonons' Boltzmann equation with three-phonon, four-phonon and isotope scattering but none by spins, and wave-like tunnelling between branches, on forces from r²SCAN+rVV10", "program": "The DFT code, phono3py 4.13 and FourPhonon 1.3, with our own scripts for the force constants", "known_error": "In our test of r²SCAN near 300 K on 44 crystals that are bonded in three dimensions, it lay typically 13% above single crystals' measured values and 50% above polycrystals', and one in ten was off by a factor of 2. None of those was a metal or a magnet, or held hydrogen."}, "notes": ["The conductivity is a mean over directions, for the perfect lattice as it is at 0 K, whether or not that survives to this temperature.", "The force constants were fitted to the forces in 78 randomly displaced supercells, with Born charges found by perturbation theory with PBEsol+U, on the crystal as relaxed in that, with a U of 3.9 eV on Mn.", "The forces are those of the antiferromagnetic state that was calculated, at 0 K. Heat that the spins carry is left out, and so is their scattering of phonons. That scattering would lower the lattice's part, above all where the spins are disordered. In our test at 300 K, MnF₂, MnO and MnTe, and NiO and Fe₂O₃ with a U, came out at 0.7 to 1.4 times their measured conductivities, but Cr₂O₃ at 3.4 times.", "The strongest bonds set the cubic forces' share, which says little of a loosely held atom.", "The carriers' medians are weighted by the heat that each mode carries, and that of the free path needn't be the product of the other two. These medians follow whichever modes still carry the heat, so more scattering can raise them.", "Branches are counted from the lowest at each wavevector.", "The phonons' mesh has 450 wavevectors, and a listed mode's share of the heat is that of all its equivalent wavevectors together. The modes nearest Γ also stand for the longer waves that the mesh misses, so their shares, and those of the lowest frequencies, depend on the mesh.", "Tunnelling between branches is in the conductivity, and is left out of the shares of the heat and of the medians.", "An element's sites are numbered in the order in which the structure lists them.", "The heat capacity and the diffusivity too are the vibrations' alone.", "Wavevectors q are in the reciprocal axes of the conventional cell.", "The remaining notes are on the crystal's structure and ground state.", "Without a U, the gap in r²SCAN+rVV10 of a compound with moments on an open d shell can be several times too narrow.", "r²SCAN+rVV10 can choose the wrong magnetic order, or give one to a crystal that really has none."], "caution": "The crystal's structure or ground state is in some doubt; see the notes after the results.", "values": {"conductivity_W_per_m_K": 1.9, "conductivity_by_axis_W_per_m_K": {"a": 2.3, "b": 2.0, "c": 1.5}, "isotopically_pure_conductivity_W_per_m_K": 1.9, "conductivity_in_100_nm_grains_W_per_m_K": 1.4, "conductivity_by_axis_within_one_100_nm_grain_W_per_m_K": {"a": 1.8, "b": 1.5, "c": 0.96}, "frequency_below_which_heat_is_carried_in_100_nm_grains_cm-1": {"50%": 47, "90%": 145}, "percent_of_heat_by_the_lowest_three_branches_in_100_nm_grains": 50, "lattice_thermal_diffusivity_mm2_per_s": 1.3, "isochoric_heat_capacity_MJ_per_m3_K": 1.5, "heat_carriers": {"median_free_path_nm": 26, "median_speed_km_per_s": 1.9, "median_lifetime_ps": 13, "percent_of_heat_capacity_that_carries_half_the_heat": 1.1}, "frequency_below_which_heat_is_carried_cm-1": {"50%": 37, "90%": 132}, "percent_of_heat_by_frequency_cm-1": {"0 to 20": 17, "20 to 40": 37, "40 to 60": 16, "60 to 80": 7, "80 to 100": 6, "100 to 120": 4, "120 to 140": 4, "140 to 160": 3, "over 160": 5}, "percent_of_heat_by_branch": {"1": 24, "2": 16, "3": 24, "4": 4, "5": 2, "6": 1, "7 to 54": 30}, "modes_that_carry_the_most_heat": [{"branch": 3, "at": "q = (0, 0, 1/5)", "equivalent_wavevectors": 2, "frequency_cm-1": 17, "speed_km_per_s": 3.5, "lifetime_ps": 110, "percent_of_heat": 4.2}, {"branch": 3, "at": "q = (0, 1/5, 0)", "equivalent_wavevectors": 2, "frequency_cm-1": 22, "speed_km_per_s": 3.7, "lifetime_ps": 52, "percent_of_heat": 3.0}, {"branch": 3, "at": "q = (1/9, 1/5, 0)", "equivalent_wavevectors": 4, "frequency_cm-1": 33, "speed_km_per_s": 3.5, "lifetime_ps": 31, "percent_of_heat": 2.8}, {"branch": 1, "at": "q = (0, 1/5, 1/5)", "equivalent_wavevectors": 4, "frequency_cm-1": 15, "speed_km_per_s": 1.9, "lifetime_ps": 93, "percent_of_heat": 2.4}, {"branch": 3, "at": "q = (1/9, 0, 0)", "equivalent_wavevectors": 2, "frequency_cm-1": 24, "speed_km_per_s": 3.6, "lifetime_ps": 35, "percent_of_heat": 2.1}, {"branch": 3, "at": "q = (1/9, 1/5, 1/5)", "equivalent_wavevectors": 8, "frequency_cm-1": 37, "speed_km_per_s": 3.4, "lifetime_ps": 14, "percent_of_heat": 2.1}, {"branch": 1, "at": "q = (0, 1/5, 0)", "equivalent_wavevectors": 2, "frequency_cm-1": 13, "speed_km_per_s": 2.2, "lifetime_ps": 100, "percent_of_heat": 2.1}, {"branch": 1, "at": "q = (1/9, 1/5, 2/5)", "equivalent_wavevectors": 8, "frequency_cm-1": 26, "speed_km_per_s": 1.9, "lifetime_ps": 48, "percent_of_heat": 1.8}], "heat_capacity_weighted_anharmonic_linewidth_percent_of_frequency": 1.6, "cubic_forces_at_classical_thermal_displacements_percent_of_harmonic": 22, "four_phonon_percent_of_heat_carrying_phonons_scattering": 9, "tunnelling_percent_of_conductivity": 7}, "structure": {"cell": {"a": 5.802, "b": 11.371, "c": 14.058}, "sites": [["Cs", "8j", 0.2331, 0.3797, 0], ["Mn", "4a", 0, 0, 0.25], ["Mn", "8g", 0, 0.262, 0.25], ["S", "16k", 0.2263, 0.1329, 0.1543]], "relaxed_in": "r²SCAN+rVV10", "starting_structure": "a measured one from the Crystallography Open Database"}, "ground_state": {"method": "r²SCAN+rVV10", "program": "dft", "energy_above_hull_meV_per_atom": 0, "magnetic_order": "antiferromagnetic"}, "notes_on_the_results": {"notes": ["The conductivity would be 11% higher without four-phonon scattering, and 1% lower in the relaxation-time approximation.", "Our own correction for the longest sound waves, which phono3py's mesh samples poorly, gives 12% of the conductivity.", "The grains' walls are taken to scatter every phonon. The conductivity in grains includes 0.13 W/(m K) of tunnelling, which was calculated again with the walls' scattering added to the modes' widths. The values by axis within one grain include tunnelling.", "Tunnelling isn't calculated again for the mean values without four-phonon scattering and with one isotope of each element, but is held at 0.13 W/(m K).", "By the fitted force constants, the lowest optical mode at Γ is 54 cm⁻¹, with 74% of its kinetic energy on Cs and 16% on Mn (12% on Mn2); and the lowest mode of the waves that double the cell, at q = (0, 1/2, 1/2), is 34 cm⁻¹, with 59% of its kinetic energy on Cs, 22% on Mn (15% on Mn2) and 19% on S. Under 40 cm⁻¹ the fit can be off by tens of cm⁻¹, and can hide a weak instability. A mode can be low because its atoms are heavy, so these shares needn't show which atom is held most loosely.", "A separate calculation of its harmonic spectrum, by frozen waves, found no imaginary mode at its own wavevectors.", "The remaining notes are on the crystal's structure and ground state.", "Only estimates put some other structures of this formula higher, so one may still be lower. They rest partly on a stored DFT result in the DFT code's r²SCAN, shifted by a fit to the scale of the DFT code's r²SCAN+rVV10, and partly on a structure that a learned potential relaxed, and DFT didn't."]}, "run_times": {"this_property": ["Drawing of randomly displaced supercells: 2 s on 4 vCPUs (AMD EPYC).", "r²SCAN+rVV10 single point, 82 runs (spin-polarised): from 12 s (54 atoms, 4 k-points) to 96 s (90 atoms, 9 k-points) on 16 vCPUs, summing to 49 min.", "PBEsol+U single point, 2 runs (18 atoms, spin-polarised): 26 s (24 k-points) and 46 s (80 k-points) on 4 vCPUs (AMD EPYC).", "PBEsol+U relaxation (18 atoms, 24 k-points, spin-polarised, 5 steps): 16 s on 16 vCPUs (AMD EPYC).", "PBEsol+U single point with band energies, 2 runs (18 atoms, 80 k-points, spin-polarised): 32 s (bands at 42 k-points) and 37 s (bands at 58 k-points) on 16 vCPUs (AMD EPYC).", "PBEsol+U DFPT permittivity and Born charges with their ground state (18 atoms, 45 k-points, further k-points of its own for the field's response, spin-polarised): 64 s on 16 vCPUs (AMD EPYC).", "phono3py and FourPhonon, phonon Boltzmann transport with three-phonon scattering and randomly sampled four-phonon processes, after a fit of force constants to given forces (18 atoms, 450 three-phonon q-points): 5.3 min on 16 vCPUs (AMD EPYC).", "Together these used 15 vCPU-hours."]}}